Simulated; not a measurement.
{"formula": "Fe7Al3", "space_group": "C2/m", "property": "magnetic moments under pressure", "method": {"name": "r²SCAN, from cells of slightly less and more volume with the shape and atoms relaxed, at 0 K", "program": "dft", "known_error": "In our tests of r²SCAN on three strongly magnetic metals, the net moment's fall with pressure was within 12% of the measured one in two of them, but three times too small in YFe₂, and in 29 crystals whose d ln m/d ln V was 1 or more, another meta-GGA found no magnetic order in half, and typically differed by a factor of two in the rest."}, "notes": ["The remaining notes are on the crystal's structure and ground state.", "r²SCAN puts the magnetic metals Cr, Fe and Co too low in energy beside many of their compounds, so one that has been made can seem unstable, most of all where that element is among its competing phases.", "r²SCAN can give a metal moments that are too large, or that the real one lacks, and can choose the wrong order."], "caution": "The crystal's structure or ground state is in some doubt; see the notes after the results.", "structure": {"cell": {"a": 13.132, "b": 3.8, "c": 5.115, "beta": 105.25}, "sites": [["Fe", "2a", 0, 0, 0], ["Fe", "4i", 0.1967, 0, 0.614], ["Fe", "4i", 0.4023, 0, 0.1775], ["Fe", "4i", 0.397, 0, 0.6798], ["Al", "2c", 0, 0, 0.5], ["Al", "4i", 0.2005, 0, 0.1234]], "relaxed_in": "r²SCAN", "starting_structure": "a calculated one from the Alexandria database"}, "values": {"log_moment_slope_with_log_volume": 0.75, "hydrostatic_bulk_modulus_GPa": 149}, "ground_state": {"method": "r²SCAN", "program": "dft", "energy_above_hull_meV_per_atom": 36, "magnetic_order": "ferromagnetic"}, "notes_on_the_results": {"notes": ["With 2% less and more volume (steps of 0.02 in ln V), and the shape and atoms relaxed, in the same magnetic order, the pressure changes by +3.09 and −2.85 GPa, which is a bulk modulus of 149 GPa. Each 1% of volume changes a by 0.28%, b by 0.47% and c by 0.29%, and the angles too.", "The integral of the spin density's size, which is 1.97 μB per atom, changes by −1.54% when squeezed and by +1.45% when stretched, so d ln m/d ln V is 0.75. The net moment changes by −0.224 and +0.210 μB per formula unit.", "The remaining notes are on the crystal's structure and ground state.", "The crystal's relaxation moved far from the starting structure."]}, "run_times": {"this_property": ["r²SCAN relaxation in a fixed cell, 9 runs (10 atoms, 768 k-points, spin-polarised): from 25 s (1 step) to 59 s (4 steps) on 16 vCPUs (AMD EPYC), summing to 6.0 min."]}}